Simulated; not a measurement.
{"formula": "YNiC2", "space_group": "Amm2", "property": "relaxed structure and ground state", "method": {"name": "LDA", "program": "dft", "in_general": "The crystal is relaxed with density functional theory in a plane-wave PAW code, using LDA, the local density approximation, with spin. DFT starts from a learned potential's guess (PET-MAD or PET-OMat) where that lies near the starting structure, and from the starting structure too where the guess goes far. A few collinear magnetic orders are tried wherever a moment survives, and the relaxation keeps the starting symmetry unless such an order lowers it. All this is at 0 K, for perfectly ordered crystals, without zero-point energy, spin–orbit coupling, a Hubbard U or long-range dispersion forces.", "caveats": ["Its PAW files were made for PBE, and in tests two programs' LDA formation energies typically differed by 0.01 eV per atom, and by 0.02 in oxides."]}, "structure": {"cell": {"a": 3.528, "b": 4.446, "c": 5.874}, "sites": [["Y", "2a", 0, 0, 0], ["Ni", "2b", 0.5, 0, 0.3895], ["C", "4e", 0.5, 0.1534, 0.7004]], "relaxed_in": "LDA", "starting_structure": "a calculated one from the Materials Project", "before_relaxation": {"space_group": "Amm2", "cell": {"a": 3.611, "b": 4.486, "c": 5.982}, "sites": [["Y", "2a", 0, 0, 0], ["Ni", "2b", 0.5, 0, 0.3897], ["C", "4e", 0.5, 0.1526, 0.6999]]}}, "values": {"volume_Å3_per_atom": 11.52, "density_g_per_cm3": 6.19, "formation_energy_eV_per_atom": -0.438, "band_gap_eV": 0.0, "magnetic_order": "none"}, "notes_on_the_results": {"notes": ["Relaxed YNiC₂: space group Amm2, 4 atoms in the primitive cell, 11.52 Å³ per atom, 6.19 g/cm³", "Neighbours: Y has 8 C (4 at 2.58 and 4 at 2.62 Å) and 6 Ni (2 at 2.89 and 4 at 2.91 Å). Ni has 4 C (2 at 1.90 and 2 at 1.95 Å) and 6 Y (2 at 2.89 and 4 at 2.91 Å). C has 1 C at 1.36 Å, 2 Ni at 1.90 and 1.95 Å and 4 Y (2 at 2.58 and 2 at 2.62 Å). The shortest Y–Y distance is 3.53 Å and Ni–Ni 3.53 Å.", "Formation energy: −0.438 eV per atom, from hcp Y (space group P6_3/mmc), ferromagnetic fcc Ni (space group Fm-3m) and graphite (space group P6_3/mmc).", "Magnetism: no moments. No lower state came from starting with parallel spins.", "Band gap (LDA): none, so it is a metal. The density of states at the Fermi level, averaged over about 0.1 eV, is 0.31 per eV per atom."]}, "run_times": {"this_calculation": ["LDA single point, 4 runs (4 atoms): from 10 s (640 k-points, light settings) to 15 s (640 k-points, spin-polarised, light settings) on 4 vCPUs (Intel Xeon), summing to 50 s.", "LDA relaxation (4 atoms, 900 k-points, 6 steps): 30 s on 4 vCPUs (Intel Xeon).", "LDA relaxation (4 atoms, 4,500 k-points, 5 steps): 11 s on 16 vCPUs (AMD EPYC).", "LDA single point with band energies (4 atoms, 972 k-points, bands at 726 k-points): 11 s on 4 vCPUs (AMD EPYC).", "Together these used 9.0 vCPU-minutes."]}}